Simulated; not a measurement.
{"formula": "ScPd2Ga", "space_group": "Fm-3m", "property": "phonon-limited electrical resistivity", "method": {"name": "An attempt at harmonic phonons and their coupling to the electrons by linear response in r²SCAN, without spin–orbit coupling", "program": "dft", "known_error": "In our tests, several metals that have been made had an imaginary phonon in PBEsol, and of the 48 that didn't, three had one in r²SCAN."}, "caution": "The crystal's structure or ground state is in some doubt; see the notes after the results.", "structure": {"cell": {"a": 6.336}, "sites": [["Sc", "4a", 0, 0, 0], ["Pd", "8c", 0.25, 0.25, 0.25], ["Ga", "4b", 0.5, 0.5, 0.5]], "relaxed_in": "r²SCAN", "starting_structure": "a measured one from the Crystallography Open Database"}, "values": {"resistivity_300K_microohm_cm": null}, "ground_state": {"method": "r²SCAN", "program": "dft", "energy_above_hull_meV_per_atom": 0, "magnetic_order": "none"}, "notes_on_the_results": {"notes": ["No value is given. In r²SCAN it has an imaginary harmonic phonon, of 2.3i meV at q = (0.5, 0.5, 0) in the reciprocal axes of the cell that is given. The crystal may distort, or be held by its atoms' own motion, or the functional may be wrong. A mode this small can also come from too few k-points. In that phonon, Pd has 64% of the atoms' mean square displacement, Sc 22% and Ga 14%. Of the mean square motion between Pd and its nearest neighbours (Sc and Ga), 3% is along the bonds and the rest across them. There were 2 runs, in which the phonons' mesh, the k-points and the Fermi surface's mesh stood for supercells of the following widths. At 13, 40 and 99 Å, some phonons came out imaginary between the calculated wavevectors. At 18, 36 and 116 Å, a calculated phonon was imaginary, at 2.3i meV.", "The remaining notes are on the crystal's structure and ground state.", "Learned potentials relaxed some other structures of this formula and put them higher, and DFT didn't calculate them, so one may still be lower."]}, "run_times": {"this_property": ["r²SCAN single point (4 atoms, 5×5×5 k-mesh): 5 s on 4 vCPUs (AMD EPYC).", "r²SCAN relaxation, 2 runs (4 atoms, 4 steps): 7 s (9×9×9 k-mesh) and 13 s (15×15×15 k-mesh) on 4 vCPUs (AMD EPYC).", "r²SCAN DFPT electron–phonon coupling with its ground state, Boltzmann resistivity and Eliashberg equations, stopped early after an imaginary phonon, 2 runs (4 atoms): 11 min (9×9×9 k-mesh, 3×3×3 q-mesh) and 14 min (8×8×8 k-mesh, 4×4×4 q-mesh) on 16 vCPUs (AMD EPYC).", "Together these used 6.5 vCPU-hours."]}}